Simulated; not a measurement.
{"formula": "NaZnCrF6", "space_group": "P-31c", "property": "relaxed structure and formation energy", "method": {"name": "r²SCAN+U (U = 1 eV on Cr)", "program": "dft", "known_error": "On oxides and halides with a U in our tests, it missed measured formation enthalpies by 0.03 eV per atom and volumes by 1% on average. Its competing phases and elements may have used any of our builds. Put on one zero, their energies agreed within 0.13 meV per atom in nine of ten, but about one magnetic run in fifty ended in another state."}, "notes": ["A learned potential took the relaxation's first steps, and DFT finished it. No distortion of lower symmetry was looked for, except any that an order of spins or orbitals brings, so the crystal may be unstable against one.", "The hull is built from a list of measured and predicted phases of these elements, in the same method. Most of those were relaxed by a learned potential and then loosely by DFT, which in a few left the potential's cell as it was.", "The energies of the metals with a U, and of O₂, F₂ and Cl₂, each have a shift that is fitted to measured formation enthalpies.", "In our tests on fluorides of Cr and Co, the method favoured the metal's higher valence by about 0.2 eV per metal atom, which bears on the energy above the hull.", "The formation energy is relative to bcc Na, hcp Zn, Cr's fitted energy and F₂'s fitted energy.", "Our list of phases has no other structure of this formula, so none was compared.", "In our tests on five chlorides and bromides, the gap in r²SCAN with a U was up to 1.5 eV too narrow. We have tested no fluoride, whose gap may be several eV too narrow.", "r²SCAN+U can choose the wrong magnetic order, or give one to a crystal that really has none."], "caution": "Some of these results are doubtful; see the notes after them.", "structure": {"cell": {"a": 5.219, "c": 9.598}, "sites": [["Na", "2b", 0, 0, 0], ["Zn", "2c", "1/3", "2/3", 0.25], ["Cr", "2d", "2/3", "1/3", 0.25], ["F", "12i", 0.017, 0.3687, 0.6407]], "relaxed_in": "r²SCAN+U (U = 1 eV on Cr)", "before_relaxation": {"source": "a calculated one from the Alexandria database", "space_group": "P-31c", "cell": {"a": 5.331, "c": 9.803}, "sites": [["Na", "2b", 0, 0, 0], ["Zn", "2c", "1/3", "2/3", 0.25], ["Cr", "2d", "2/3", "1/3", 0.25], ["F", "12i", 0.0168, 0.3694, 0.6413]]}}, "values": {"formation_energy_eV_per_atom": -2.915, "energy_above_hull_meV_per_atom": 3, "band_gap_eV": 4.23, "gap_is_direct": true, "least_direct_gap_eV": 4.23, "density_g_per_cm3": 3.73, "volume_Å3_per_atom": 12.58, "magnetic_order": "ferromagnetic", "kind_of_order_is_decided_in_this_method": false, "net_moment_μB_per_formula_unit": 3.0, "dimensions_of_bonding": 3, "is_polar": false, "nearest_neighbours_Å": {"Cr–F": 1.92, "Zn–F": 2.03, "Na–F": 2.32}, "neighbours": {"Na": "6 F at 2.32 Å [NaF₆ octahedron]", "Zn": "6 F at 2.03 Å [ZnF₆ octahedron, angles 78 to 96°]", "Cr": "6 F at 1.92 Å [CrF₆ octahedron, angles 84 to 93°]", "F": "1 Cr at 1.92 Å, 1 Zn at 2.03 Å (Cr–F–Zn 99°) and 1 Na at 2.32 Å"}, "shortest_distances_of_other_pairs_Å": {"Zn–Cr": 3.01, "Na–Zn": 3.85, "Na–Cr": 3.85}, "lowest_mixture_of_other_formulas": [{"formula": "NaCrF4", "space_group": "P2_1/c", "share_of_atoms": 0.667, "formation_energy_eV_per_atom": -3.074, "structure_is_from": "the Materials Project"}, {"formula": "ZnF2", "space_group": "P4_2/mnm", "share_of_atoms": 0.333, "formation_energy_eV_per_atom": -2.605, "structure_is_from": "the Materials Project"}], "energy_above_that_mixture_meV_per_atom": 3}, "notes_on_the_results": {"notes": ["Another state ties with parallel spins, which are shown by convention.", "The lowest orders that were compared lie within 1 meV per magnetic atom of each other, so in this method the crystal would order only below about 10 K, if at all, unless other pairs of spins couple more strongly.", "Through its 6 F, Na shares corners with 6 Zn and 6 Cr. Through its 6 F, Zn shares edges with 3 Cr, and corners with 6 Na. Through its 6 F, Cr shares edges with 3 Zn, and corners with 6 Na.", "The magnetic order is undecided, since the lowest states are too close to rank with confidence.", "Occupations of the d shells' natural orbitals, out of 1 for each spin, with U = 1 eV on Cr: Cr, majority 0.98 × 2, 0.97, 0.24 × 2 and minority 0.20 × 2, 0.09 × 2, 0.08.", "The band gap is direct, at a point near k = (0.47, 0.05, 0.26). Both edges of the gap belong to the majority spin. The conduction bands are as low at a point near k = (0.42, 0.17, 0.25), to within 0.01 eV. Here k is in the reciprocal axes of the conventional cell."]}, "run_times": {"relaxation_and_ground_state": ["The learned potential PET-OMat, first guess at the structure, which DFT may not use (18 atoms): 10 s on 4 vCPUs (AMD EPYC).", "r²SCAN+U single point, 5 runs: from 8 s (18 atoms, 48 k-points, spin-polarised) to 16 s (18 atoms, 32 k-points, spin-polarised, light settings) on 4 vCPUs, summing to 55 s.", "r²SCAN+U single point, 6 runs (spin-polarised): from 8 s (36 atoms, 16 k-points, light settings) to 37 s (36 atoms, 96 k-points) on 16 vCPUs, summing to 92 s.", "r²SCAN+U relaxation (18 atoms, 48 k-points, spin-polarised, 7 steps): 14 s on 16 vCPUs (AMD EPYC).", "r²SCAN+U single point with band energies, 3 runs (18 atoms, 192 k-points, spin-polarised): from 10 s (bands at 53 k-points) to 16 s (bands at 37 k-points) on 16 vCPUs, summing to 37 s.", "Together these used 42 vCPU-minutes."]}}